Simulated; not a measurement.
{"formula": "Ra3OsO7", "space_group": "P4/mbm", "property": "relaxed structure and formation energy", "method": {"name": "r²SCAN", "program": "dft", "known_error": "On oxides and halides in our tests, it missed measured formation enthalpies by 0.07 eV per atom and volumes by 1% on average."}, "notes": ["A learned potential took the relaxation's first steps, and DFT finished it. No distortion of lower symmetry was looked for, except any that an order of spins or orbitals brings, so the crystal may be unstable against one.", "The values with spin–orbit coupling rest on a further run, with no atom moved. All the others leave it out.", "The hull is built from a list of measured and predicted phases of these elements, in the same method. Most of those were relaxed by a learned potential and then loosely by DFT, which in a few left the potential's cell as it was.", "In our tests the cohesive energies of 22 transition metals missed by 0.4 eV per atom on average, and a compound carries its elements' errors in proportion.", "A label such as Ra1 counts that element's sites, in the structure's order.", "The formation energy is relative to bcc Ra, hcp Os and O₂ molecules.", "Our list of phases has no other structure of this formula, so none was compared.", "Nearly all the compounds of Ra from which the hull is built are copies of like elements' compounds, so a missing competing phase is likelier than usual.", "Radium has no stable isotope, so this crystal is radioactive.", "Its two gaps alone don't show whether spin–orbit coupling has inverted the bands.", "With spin–orbit coupling a gap in r²SCAN is usually too narrow, unless the bands are inverted, so it needn't be nearer the real one than the gap without."], "caution": "Some of these results are doubtful; see the notes after them.", "values": {"formation_energy_eV_per_atom": -2.148, "energy_above_hull_meV_per_atom": 9, "cohesive_energy_eV_per_atom": 5.09, "band_gap_eV": 0.32, "gap_is_direct": false, "least_direct_gap_eV": 0.39, "density_g_per_cm3": 8.72, "volume_Å3_per_atom": 16.97, "magnetic_order": "none", "formation_energy_with_spin_orbit_eV_per_atom": -2.149, "band_gap_with_spin_orbit_eV": 0.21, "least_direct_gap_with_spin_orbit_eV": 0.3, "dimensions_of_bonding": 3, "is_polar": false, "nearest_neighbours_Å": {"Os–O": 1.85, "Ra–O": 2.77}, "neighbours": {"Ra1": "6 O (2 at 2.93 and 4 at 2.99 Å) [RaO₆ octahedron; 8 more O at 3.47 Å]", "Ra2": "10 O (2 at 2.77, 2 at 2.92 and 6 at 2.94 Å)", "Os": "6 O at 1.85 Å [OsO₆ octahedron]", "O1": "6 Ra (4 at 2.92 and 2 at 2.93 Å)", "O2": "1 Os at 1.85 Å and 4 Ra (2 at 2.94 and 2 at 2.99 Å)", "O3": "1 Os at 1.85 Å and 3 Ra (1 at 2.77 and 2 at 2.94 Å)"}, "shortest_distances_of_other_pairs_Å": {"Ra–Os": 3.6}, "lowest_mixture_of_other_formulas": [{"formula": "Ra11Os4O24", "space_group": "I4_1/a", "share_of_atoms": 0.591, "formation_energy_eV_per_atom": -2.256, "structure_is_by_analogy": true}, {"formula": "Ra2OsO6", "space_group": "Fm-3m", "share_of_atoms": 0.273, "formation_energy_eV_per_atom": -2.037, "structure_is_by_analogy": true}, {"formula": "RaO2", "space_group": "I4/mmm", "share_of_atoms": 0.136, "formation_energy_eV_per_atom": -1.966, "structure_is_by_analogy": true}], "energy_above_that_mixture_meV_per_atom": 9}, "structure": {"cell": {"a": 7.988, "c": 5.851}, "sites": [["Ra", "2a", 0, 0, 0], ["Ra", "4h", 0.1851, 0.6851, 0.5], ["Os", "2d", 0, 0.5, 0], ["O", "2b", 0, 0, 0.5], ["O", "4g", 0.1637, 0.6637, 0], ["O", "8k", 0.3855, 0.8855, 0.226]], "relaxed_in": "r²SCAN", "before_relaxation": {"source": "a guess, made by putting other elements into another crystal's structure, with its cell estimated from like compounds, by learned potentials and a fit to DFT's volumes", "space_group": "P4/mbm", "cell": {"a": 7.982, "c": 5.768}, "sites": [["Ra", "2a", 0, 0, 0], ["Ra", "4h", 0.1851, 0.6851, 0.5], ["Os", "2d", 0, 0.5, 0], ["O", "2b", 0, 0, 0.5], ["O", "4g", 0.1676, 0.6676, 0], ["O", "8k", 0.3843, 0.8843, 0.2362]]}}, "notes_on_the_results": {"notes": ["With a gap as narrow as this crystal's, r²SCAN can put the wrong valley lowest, as it does in Ge.", "Through its 6 O, Ra1 shares edges with 8 Ra, and corners with 6 Ra (Ra–O–Ra 142 to 180°) and 4 Os. Through its 10 O, Ra2 shares faces with 5 Ra and 2 Os, edges with 4 Ra, and corners with 4 Ra and 2 Os. Through its 6 O, Os shares faces with 4 Ra, and corners with 8 Ra.", "The relaxed crystal is itself among the listed phases, one built by analogy with a form of Ba₃OsO₇.", "No moments survive from a start with parallel spins.", "The band gap is indirect, from Γ to Z. The least direct gap lies at Z.", "In r²SCAN, a gap as narrow as this crystal's is often half the real one, or less."]}, "run_times": {"relaxation_and_ground_state": ["The learned potential PET-MAD, first guess at the structure, which DFT may not use (22 atoms): 11 s on 4 vCPUs (AMD EPYC).", "r²SCAN single point, 6 runs (22 atoms): from 22 s (48 k-points, light settings) to 94 s (24 k-points, spin-polarised) on 4 vCPUs (Intel Xeon), summing to 5.6 min.", "r²SCAN relaxation (22 atoms, 48 k-points, 7 steps): 39 s on 16 vCPUs (Intel Xeon).", "r²SCAN single point with band energies (22 atoms, 72 k-points, bands at 61 k-points): 31 s on 16 vCPUs (Intel Xeon).", "r²SCAN single point with band energies (22 atoms, 72 k-points, bands at 6 k-points): 40 s on 4 vCPUs (Intel Xeon).", "r²SCAN+SOC single point with band energies, 2 runs (22 atoms, 48 k-points): 2.8 min (bands at 12 k-points) and 17 min (with a search for the band edges over many further k-points) on 16 vCPUs (Intel Xeon).", "Together these used 6.1 vCPU-hours."]}}